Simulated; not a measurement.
{"material": "Al0.75Sc0.25N with B on 2.08% of the cation sites, stress-free", "series": ["Wurtzites with 1 B on cation sites, in a cell of 48 formula units, stress-free: the host changes", "Al0.75Sc0.25N with 1 X on cation sites, in a cell of 48 formula units, stress-free: the element X changes", "Al0.75Sc0.25N with n B on cation sites, in a cell of 48 formula units, stress-free: the number n changes"], "method": "Plane-wave PAW DFT in our DFT code, with static nuclei, in a neutral periodic cell of 48 formula units, Al35Sc12BN48. Structures were searched with the learned potential PET-MAD, which also proposed the steps, and relaxed on r²SCAN+rVV10's forces at the k-point (¼, ¼, ¼). Values in r²SCAN, PBEsol and LDA are each relaxed again in that functional, on its own lattice, and HSE06's are single points on the r²SCAN+rVV10 structures. Energies, gaps and charges are taken on four k-points that include Γ, after a search for lower electronic states, which also tries spin in the main method, and in the others if the gap is narrow. A gap is between the last filled and the first empty level there, a defect's included. The smooth cutoff is centred at 570 eV, or 510 eV in HSE06. The cell's size and c/a are free, and it keeps its hexagonal or cubic shape. The cations are in one fixed quasi-random arrangement. Coordinations are Hoppe's effective ones, with their weighted bond lengths. The layered structure is the wurtzite's own cell, relaxed with each column's mean buckling held at zero, so it needn't be a minimum. Rock salt and zinc blende have a quasi-random arrangement of their own. Two cells' levels are lined up by the mean electrostatic potential at their N atoms. There is no vibrational, surface or interface energy.", "known_errors": ["The checks against measurements give mean differences, for r²SCAN+rVV10 unless another method is named. Our marks were set beforehand. A value's is in brackets, and changes between compositions or stresses have to be within 50% of their size, with 80% going the right way.", "The lattice constant a, against AlScN and GaScN films: 0.8% off on 13 values (mark 1%); the changes are 31% off; 9 of 9 go the right way. This met our marks.", "The ratio c/a, against AlScN, AlBN, GaScN and ZnMgO films: 0.9% off on 20 values (mark 1.5%); the changes are 33% off; 12 of 12 go the right way. This met our marks.", "The HSE06 gap, against AlScN, AlBN, AlYN and ZnMgO films: 12% off on 13 values (mark 10%); the changes are 39% off; 7 of 8 go the right way. This missed our marks.", "The dopant's share past which rock salt is lower than wurtzite, against where it first appears in films: 33% off on 4 values (mark 25%). This missed our marks. It's 49% against 35 to 40% in AlScN, 37% against 58% in ZnMgO, and 19% against 30% in AlCrN.", "Other dopants weren't checked, nor the effects of vacancies or strain.", "VASP's r²SCAN+rVV10 differs by 1% on 7 energies (of 339 meV per formula unit on average).", "In undoped crystals, on 33 energies (of 350 meV per formula unit on average), the differences from the RPA are 3% for r²SCAN+rVV10, 5% for r²SCAN, 9% for PBEsol, 6% for LDA and 4% for HSE06.", "A doped cell's stress-free phases are searched twice, the second time harder. So a lower form may remain.", "Another quasi-random arrangement of the dopants changed 36 energies between phases by 5% on average, and 27 meV per formula unit at most."], "energy_over_the_wurtzite_phase_meV_per_formula_unit": {"layered hexagonal (held flat)": {"r²SCAN+rVV10": 117.4, "r²SCAN": 127.2, "PBEsol": 83.9, "LDA": 76.7, "HSE06": 116.2, "methods_agree_on_the_sign": "yes"}, "rock salt": {"r²SCAN+rVV10": 165.9, "r²SCAN": 207.9, "PBEsol": 87.9, "LDA": 68.6, "HSE06": 169.5, "methods_agree_on_the_sign": "yes"}, "zinc blende": {"r²SCAN+rVV10": 96.7, "r²SCAN": 95.9, "PBEsol": 90.8, "LDA": 93.8, "HSE06": 100.8, "methods_agree_on_the_sign": "yes"}}, "lowest_of_these": {"r²SCAN+rVV10": "wurtzite", "r²SCAN": "wurtzite", "PBEsol": "wurtzite", "LDA": "wurtzite", "HSE06": "wurtzite"}, "changes": {"from": "AlN with Sc on 25% of the cation sites, stress-free", "the layered hexagonal (held flat) phase's energy over the wurtzite phase's, in meV per formula unit": {"r²SCAN+rVV10": 5.8, "r²SCAN": 4.9, "PBEsol": 9.1, "LDA": 10.3, "HSE06": 6.5, "methods_agree_on_the_sign": "yes"}, "the rock salt phase's energy over the wurtzite phase's, in meV per formula unit": {"r²SCAN+rVV10": 8.2, "r²SCAN": 5.5, "PBEsol": 13.4, "LDA": 15.2, "HSE06": 9.2, "methods_agree_on_the_sign": "yes"}, "the zinc blende phase's energy over the wurtzite phase's, in meV per formula unit": {"r²SCAN+rVV10": -3.1, "r²SCAN": -3.0, "PBEsol": -2.6, "LDA": -2.7, "HSE06": -2.9, "methods_agree_on_the_sign": "yes"}, "the wurtzite phase's gap, in eV": {"r²SCAN+rVV10": -0.14, "r²SCAN": -0.15, "PBEsol": -0.12, "LDA": -0.13, "HSE06": -0.11, "methods_agree_on_the_sign": "yes"}, "the wurtzite phase's last filled and first empty levels, in eV": {"HSE06": [0.06, -0.05]}}, "phases": {"wurtzite": {"search": "PET-MAD relaxed 51 starts, of which 51 kept this phase, and r²SCAN+rVV10 refined 2.", "r²SCAN+rVV10": {"a_A": 3.212, "c_A": 4.973, "c_over_a": 1.548, "mean_u": 0.3917, "least_and_most_buckling_of_a_column_A": [0.33, 0.73], "volume_per_cation_site_A3": 22.21, "by_element": {"Al": {"coordination": 4.0, "bond_A": 1.9, "bader_charge_e": 2.5}, "Sc": {"coordination": 4.0, "bond_A": 2.072, "bader_charge_e": 1.88}, "B": {"coordination": 3.9, "bond_A": 1.663, "bader_charge_e": 2.18}, "N": {"coordination": 3.8, "bond_A": 1.917, "bader_charge_e": -2.33}}}, "r²SCAN": {"a_A": 3.214, "c_A": 4.988}, "PBEsol": {"a_A": 3.218, "c_A": 4.964}, "LDA": {"a_A": 3.194, "c_A": 4.917}, "gap_eV": {"r²SCAN+rVV10": 3.79, "r²SCAN": 3.82, "PBEsol": 3.31, "LDA": 3.27, "HSE06": 4.7}}, "layered hexagonal (held flat)": {"r²SCAN+rVV10": {"a_A": 3.371, "c_A": 4.282, "c_over_a": 1.27, "mean_u": 0.5, "least_and_most_buckling_of_a_column_A": [0.0, 0.0], "volume_per_cation_site_A3": 21.07, "by_element": {"Al": {"coordination": 4.5, "bond_A": 1.959, "bader_charge_e": 2.51}, "Sc": {"coordination": 4.8, "bond_A": 2.106, "bader_charge_e": 1.88}, "B": {"coordination": 3.0, "bond_A": 1.565, "bader_charge_e": 2.24}, "N": {"coordination": 4.3, "bond_A": 1.962, "bader_charge_e": -2.35}}}, "r²SCAN": {"a_A": 3.375, "c_A": 4.29}, "PBEsol": {"a_A": 3.379, "c_A": 4.269}, "LDA": {"a_A": 3.354, "c_A": 4.227}, "gap_eV": {"r²SCAN+rVV10": 2.13, "r²SCAN": 2.15, "PBEsol": 1.73, "LDA": 1.67, "HSE06": 2.99}, "last_filled_and_first_empty_levels'_shifts_from_the_wurtzite_phase_eV": {"HSE06": [1.34, -0.37]}}, "rock salt": {"search": "PET-MAD relaxed 51 starts, of which 51 kept this phase, and r²SCAN+rVV10 refined 2.", "r²SCAN+rVV10": {"a_A": 4.173, "volume_per_cation_site_A3": 18.16, "by_element": {"Al": {"coordination": 5.8, "bond_A": 2.051, "bader_charge_e": 2.53}, "Sc": {"coordination": 5.9, "bond_A": 2.154, "bader_charge_e": 1.89}, "B": {"coordination": 3.0, "bond_A": 1.502, "bader_charge_e": 2.23}, "N": {"coordination": 5.4, "bond_A": 2.035, "bader_charge_e": -2.36}}}, "r²SCAN": {"a_A": 4.178}, "PBEsol": {"a_A": 4.174}, "LDA": {"a_A": 4.139}, "gap_eV": {"r²SCAN+rVV10": 2.2, "r²SCAN": 2.22, "PBEsol": 1.71, "LDA": 1.65, "HSE06": 3.02}, "last_filled_and_first_empty_levels'_shifts_from_the_wurtzite_phase_eV": {"HSE06": [1.02, -0.66]}}, "zinc blende": {"search": "PET-MAD relaxed 51 starts, of which 51 kept this phase, and r²SCAN+rVV10 refined 2.", "r²SCAN+rVV10": {"a_A": 4.474, "volume_per_cation_site_A3": 22.39, "by_element": {"Al": {"coordination": 4.0, "bond_A": 1.905, "bader_charge_e": 2.48}, "Sc": {"coordination": 4.0, "bond_A": 2.065, "bader_charge_e": 1.86}, "B": {"coordination": 3.9, "bond_A": 1.663, "bader_charge_e": 2.16}, "N": {"coordination": 3.8, "bond_A": 1.92, "bader_charge_e": -2.32}}}, "r²SCAN": {"a_A": 4.48}, "PBEsol": {"a_A": 4.478}, "LDA": {"a_A": 4.442}, "gap_eV": {"r²SCAN+rVV10": 3.18, "r²SCAN": 3.21, "PBEsol": 2.68, "LDA": 2.68, "HSE06": 3.97}, "last_filled_and_first_empty_levels'_shifts_from_the_wurtzite_phase_eV": {"HSE06": [-0.02, -0.74]}}}, "r²SCAN+rVV10_structure_of_the_wurtzite_phase": {"cell_A": [[9.635, 0.0, 0.0], [0.0, 11.126, 0.0], [0.0, 0.0, 9.946]], "fractional_positions": {"Al": "0.9989 0.0033 0.0002; 0.1594 0.2529 0.0026; 0.9981 0.1638 0.2519; 0.1600 0.4191 0.2485; 0.9932 0.0022 0.5038; 0.1525 0.2545 0.5008; 0.9941 0.1690 0.7522; 0.1556 0.4178 0.7528; 0.0001 0.5041 0.0029; 0.1531 0.9162 0.2590; 0.9942 0.5017 0.4969; 0.1543 0.7518 0.4968; 0.9911 0.6649 0.7452; 0.1575 0.9167 0.7469; 0.3274 0.1729 0.2612; 0.5047 0.4081 0.2589; 0.5090 0.2471 0.4994; 0.3327 0.4960 0.0078; 0.5026 0.7479 0.9994; 0.5078 0.9194 0.2582; 0.5107 0.7501 0.5052; 0.5049 0.9126 0.7465; 0.8368 0.2487 0.0010; 0.6714 0.1596 0.2575; 0.6753 0.9972 0.5049; 0.8339 0.2504 0.5032; 0.6759 0.1646 0.7475; 0.8392 0.4177 0.7532; 0.6671 0.5014 0.9982; 0.8415 0.7462 0.0037; 0.8426 0.9147 0.2539; 0.6771 0.5017 0.5055; 0.8357 0.7501 0.4964; 0.6780 0.6708 0.7540; 0.8402 0.9134 0.7491", "Sc": "0.1500 0.7477 0.0024; 0.3298 0.9987 0.0042; 0.5025 0.2533 0.0016; 0.3323 0.9947 0.4844; 0.3261 0.1653 0.7357; 0.5048 0.4183 0.7389; 0.3291 0.6705 0.2444; 0.3276 0.4963 0.4864; 0.3296 0.6704 0.7433; 0.6739 0.9947 0.9923; 0.8399 0.4174 0.2418; 0.6741 0.6687 0.2417", "B": "0.0036 0.6752 0.2576", "N": "0.0001 0.0026 0.1921; 0.1598 0.2515 0.1953; 0.9953 0.1646 0.4429; 0.1446 0.4120 0.4355; 0.9969 0.0056 0.6937; 0.1452 0.2585 0.6902; 0.9985 0.1679 0.9438; 0.1628 0.4185 0.9480; 0.0138 0.5294 0.1933; 0.1386 0.7507 0.2130; 0.9963 0.6649 0.4251; 0.1450 0.9134 0.4459; 0.9977 0.5025 0.6896; 0.1454 0.7550 0.6903; 0.9839 0.6558 0.9308; 0.1540 0.9218 0.9372; 0.3297 0.0003 0.2252; 0.5017 0.2420 0.2130; 0.3283 0.1837 0.4552; 0.5188 0.4120 0.4525; 0.3320 0.9819 0.6963; 0.5146 0.2397 0.6897; 0.3203 0.1745 0.9452; 0.4997 0.4297 0.9459; 0.3359 0.4834 0.2060; 0.5014 0.7656 0.1875; 0.3334 0.6831 0.4584; 0.5204 0.9103 0.4467; 0.3166 0.4931 0.6918; 0.5182 0.7505 0.6945; 0.3372 0.6609 0.9632; 0.4989 0.9048 0.9348; 0.6729 0.9960 0.2026; 0.8332 0.2364 0.1911; 0.6726 0.1616 0.4485; 0.8334 0.4149 0.4498; 0.6736 0.9976 0.6995; 0.8341 0.2529 0.6944; 0.6799 0.1715 0.9358; 0.8365 0.4158 0.9519; 0.6552 0.4917 0.1873; 0.8667 0.7478 0.1973; 0.6708 0.6642 0.4491; 0.8357 0.9154 0.4450; 0.6860 0.5096 0.6968; 0.8356 0.7524 0.6877; 0.6723 0.6686 0.9522; 0.8509 0.9055 0.9400"}}, "run_times": ["one phase's search with PET-MAD, and its r²SCAN+rVV10 relaxations in our DFT code, 6 runs (96 atoms): 134 to 268 s each on 8 vCPUs (AMD EPYC, Intel Xeon).", "one route's r²SCAN+rVV10 relaxations and elastic bands in our DFT code, with starts and steps from PET-MAD (96 atoms): 449 s on 8 vCPUs (AMD EPYC).", "r²SCAN+rVV10 single points in our DFT code, with a search for lower electronic states and Bader charges (96 atoms): 776 s on 8 vCPUs (Intel Xeon).", "the phases, bands and saddle relaxed again in r²SCAN, in our DFT code, with steps from PET-MAD (96 atoms): 543 s on 8 vCPUs (AMD EPYC).", "r²SCAN single points in our DFT code, with a search for lower electronic states (96 atoms): 468 s on 8 vCPUs (Intel Xeon).", "the phases, bands and saddle relaxed again in PBEsol, in our DFT code, with steps from PET-MAD (96 atoms): 945 s on 8 vCPUs (Intel Xeon).", "PBEsol single points in our DFT code, with a search for lower electronic states (96 atoms): 100 s on 8 vCPUs (Intel Xeon).", "the phases, bands and saddle relaxed again in LDA, in our DFT code, with steps from PET-MAD (96 atoms): 589 s on 8 vCPUs (Intel Xeon).", "LDA single points in our DFT code, with a search for lower electronic states (96 atoms): 81 s on 8 vCPUs (Intel Xeon).", "HSE06 single points in our DFT code, with a search for lower electronic states (96 atoms): 878 s on 16 vCPUs (Intel Xeon)."]}